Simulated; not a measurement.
{"formula": "La4NiO8", "space_group": "Cmmm", "property": "Seebeck coefficient against doping and temperature", "of": {"carriers": "holes"}, "method": {"name": "Boltzmann equation at a constant relaxation time, on HSE06's bands with spin–orbit coupling, as our own script fitted them to its levels and r²SCAN's", "program": "The DFT code and BoltzTraP2 26.3.1", "known_error": "In our only tests with gaps over 1 eV in r²SCAN, on three oxides and TiCoSb, whose gaps reach 2.2 eV, it fell short of all 14 measured coefficients, typically by a third."}, "notes": ["BoltzTraP2 interpolated the bands from 140 k-points that symmetry leaves distinct, and misses further points near the edges by about 1 meV.", "Each mass is that of one parabolic band with as many holes and the same conductivity or Seebeck coefficient.", "The values without an axis are for grains of all orientations side by side.", "While one sign of carrier conducts, the coefficient depends on how the relaxation time changes with energy, and not on its length. The second set of values has scattering in proportion to the density of states, which in doped crystals missed measurements by more, nearly always falling short, and sometimes had the wrong sign.", "Doping only moves the Fermi level in the static crystal's bands, which is crude at 10²¹ per cm³. Phonon drag and polarons are left out, and whether the crystal can be so doped or so heated isn't calculated.", "The remaining notes are on the crystal's structure and ground state.", "In a compound of low-spin Fe, Co or Ni without moments, the gap in r²SCAN+U can be too wide as well as too narrow."], "caution": "Some of these results are doubtful; see the notes after them.", "structure": {"cell": {"a": 5.307, "b": 12.716, "c": 5.315}, "sites": [["La", "4i", 0, 0.3674, 0], ["La", "4j", 0, 0.1336, 0.5], ["Ni", "2a", 0, 0, 0], ["O", "4i", 0, 0.157, 0], ["O", "4j", 0, 0.3123, 0.5], ["O", "8o", 0.2484, 0, 0.2373]], "relaxed_in": "r²SCAN+U (U = 2.4 eV on Ni)", "starting_structure": "a calculated one from the Alexandria database"}, "values": {"net_doping_per_cm3": [1e+18, 1e+19, 1e+20, 1e+21], "seebeck_coefficient_microvolt_per_K": {"300 K": [715, 517, 320, 134], "600 K": [783, 585, 387, 191], "900 K": [827, 628, 430, 235]}, "seebeck_coefficient_with_scattering_by_density_of_states_microvolt_per_K": {"300 K": [670, 471, 275, 103], "600 K": [756, 557, 360, 171], "900 K": [806, 608, 410, 217]}, "seebeck_coefficient_by_axis_microvolt_per_K": {"a": {"300 K": [744, 546, 348, 157], "600 K": [808, 610, 411, 214], "900 K": [844, 645, 447, 249]}, "b": {"300 K": [674, 476, 278, 87], "600 K": [732, 534, 336, 138], "900 K": [770, 572, 374, 177]}, "c": {"300 K": [716, 517, 320, 132], "600 K": [772, 573, 375, 176], "900 K": [823, 625, 427, 234]}}, "conductivity_over_relaxation_time_1e18_per_ohm_m_s": {"300 K": [0.0071, 0.071, 0.7, 6.4], "600 K": [0.0057, 0.057, 0.57, 5.3], "900 K": [0.0049, 0.049, 0.49, 4.7]}, "conductivity_over_relaxation_time_by_axis_1e18_per_ohm_m_s": {"a": {"300 K": [0.0094, 0.094, 0.95, 10], "600 K": [0.0095, 0.095, 0.95, 9.5], "900 K": [0.0091, 0.091, 0.9, 8.9]}, "b": {"300 K": [0.0068, 0.068, 0.66, 4.6], "600 K": [0.0038, 0.038, 0.37, 3.0], "900 K": [0.0025, 0.025, 0.25, 2.1]}, "c": {"300 K": [0.0051, 0.05, 0.5, 4.6], "600 K": [0.0039, 0.039, 0.39, 3.5], "900 K": [0.0032, 0.032, 0.32, 3.0]}}, "fermi_level_below_the_valence_band_top_eV": {"300 K": [-0.16, -0.1, -0.03, 0.04], "600 K": [-0.36, -0.25, -0.12, 0.01], "900 K": [-0.59, -0.41, -0.23, -0.04]}, "conductivity_mass_in_electron_masses": {"300 K": [4.0, 4.0, 4.0, 4.4], "600 K": [4.9, 4.9, 4.9, 5.3], "900 K": [5.7, 5.7, 5.7, 6.0]}, "seebeck_mass_in_electron_masses": {"300 K": [5.6, 5.6, 5.5, 5.2], "600 K": [4.7, 4.7, 4.7, 4.4], "900 K": [4.4, 4.4, 4.4, 4.3]}, "highest_power_factor_over_relaxation_time_1e10_W_per_m_K2_s": {"300 K": 12, "600 K": 19, "900 K": 26}, "doping_at_that_power_factor_per_cm3": {"300 K": 7e+20, "600 K": 1e+21, "900 K": 1e+21}, "seebeck_coefficient_at_that_power_factor_microvolt_per_K": {"300 K": 166, "600 K": 191, "900 K": 235}, "gap_of_these_bands_eV": 2.18}, "ground_state": {"method": "r²SCAN+U", "program": "dft", "energy_above_hull_meV_per_atom": 81, "magnetic_order": "none"}, "notes_on_the_results": {"notes": ["The bands are r²SCAN's, corrected by a fit to HSE06's own levels at 54 k-points. Near the edges the fit misses a point that is left out of it by about 12 meV, on average.", "The bands have a gap of 2.18 eV, against a gap of 1.05 eV in r²SCAN with spin–orbit coupling. HSE06 places f bands only roughly, so these results would be unreliable if the narrow f bands of La lay near a band edge, which this calculation doesn't tell.", "Within 0.3 eV of their top, the valence bands have maxima at the zone-boundary point k = (0, 1, 0.5) (one valley), at the zone-boundary point k = (0, 0, 0.5) (one valley, 0.05 eV lower), at Γ (one valley, 0.24 eV lower) and at the zone-boundary point k = (0, 1, 0) (one valley, 0.27 eV lower). Here k is in the reciprocal axes of the conventional cell. Valleys with a barrier of under 15 meV between them count as one.", "The highest power factor is sought among the dopings of 10¹⁷ to 10²¹ per cm³ that give the coefficient the carriers' own sign, and leave the Fermi level within 0.5 eV of the gap. At 600 and 900 K it is still rising at one of those limits."]}, "run_times": {"this_property": ["r²SCAN single point, 2 runs (13 atoms): 9 s (75 k-points) and 14 s (200 k-points) on 4 vCPUs (AMD EPYC).", "r²SCAN single point with band energies, 2 runs (13 atoms, 75 k-points): 10 s (bands at 14 k-points) and 16 s (bands at 63 k-points) on 4 vCPUs (AMD EPYC).", "r²SCAN+SOC single point with band energies, 4 runs (13 atoms, 75 k-points): from 18 s (bands at 12 k-points) to 36 s (bands at 100 k-points) on 16 vCPUs (AMD EPYC), summing to 95 s.", "Gaussian-process model of a hybrid's correction to the bands, 4 runs: 2 to 3 s each on 4 vCPUs (Intel Xeon), summing to 9 s.", "HSE06+SOC single point with band energies, 3 runs (13 atoms, 36 k-points, light settings): from 78 s (bands at 12 k-points) to 2.3 min (bands at 18 k-points) on 16 vCPUs (AMD EPYC), summing to 5.5 min.", "BoltzTraP2, band interpolation and Boltzmann transport (13 atoms, 10 bands, 140 irreducible k-points): 6 s on 4 vCPUs (Intel Xeon).", "BoltzTraP2, band interpolation and search for valleys (13 atoms, 10 bands, 140 irreducible k-points): 2 s on 4 vCPUs (Intel Xeon).", "Together these used 1.9 vCPU-hours."]}}